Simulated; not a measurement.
{"formula": "CeNi2B2C", "space_group": "I4/mmm", "property": "optical response and colour of a metal", "method": {"name": "r²SCAN", "program": "dft", "known_error": "In our tests on 21 metals, its reflectance near 633 nm missed the measured one by 4 percentage points in the median, but by 19 to 28 in copper, TiN and AuAl₂, and in an earlier test by 38 in VN."}, "notes": ["The spectrum is that of independent particles, without local fields or spin–orbit coupling. The free electrons' damping isn't calculated, but taken as 0.1 eV. The transitions between bands are smeared by 0.1 eV, and their lifetimes, which would smooth peaks and dips, are left out.", "A reflectance is a flat surface's at normal incidence, and the colour is that of its mirror reflection in daylight. They and ε are means over polarisations. The film is free-standing and has that mean ε, and the sunlight is AM1.5G. The sphere is far smaller than the wavelength, and a value for a range is a mean over photon energy.", "These are the figures of the magnetic order that is given, and can change much with that order. The plasma energy and colour can be far off if the moments are false. Correlation, which makes the electrons of a narrow f band heavier, is left out, so the real plasma energies are probably lower. r²SCAN misplaces the f levels of Ce, so the transitions from or to them are unreliable.", "The lowest plasmon is taken as the first energy at which ε₁ rises through zero with an ε₂ under 2, or under 5 if that zero is sharp. The strongest peak of energy loss can lie far higher. Over 8 eV ε₁ often grazes zero, so the plasmon can be many eV wide, and another zero could have counted. Its energy hasn't been tested against measurement.", "The remaining notes are on the crystal's structure and ground state.", "r²SCAN leaves the 4f electron of trivalent Ce at the Fermi level, which can make an insulator a metal. A partly filled 4f shell has several states in r²SCAN, and a calculation can end in one that is up to 0.1 eV per atom above the lowest.", "r²SCAN can give a metal moments that are too large, or that the real one lacks, and can choose the wrong order."], "values": {"unscreened_plasma_energy_of_free_electrons_eV": 4.23, "least_unscreened_plasma_energy_over_polarisations_eV": 4.03, "polarisation_of_plasmon_and_onset": "none, as they are those of the mean ε", "lowest_plasmon_eV": 14.62, "interband_onset_eV": null, "reflectance_percent": {"450 nm": 50, "550 nm": 57, "633 nm": 53, "650 nm": 52}, "permittivity_at_633_nm": {"ε1": 3.8, "ε2": 22}, "interband_ε2": {"0.5 eV": 45, "0.75 eV": 23, "1 eV": 21, "1.25 eV": 18, "1.5 eV": 18, "2 eV": 22, "3 eV": 10, "5 eV": 6.1}, "colour_CIELAB": {"L*": 79, "a*": -3, "b*": 6, "C*": 6}, "sunlight_absorbed_by_an_opaque_piece_percent": 45, "daylight_through_a_10_nm_film_percent": 23, "width_of_hyperbolic_range_eV": 0.0, "absorption_of_a_small_sphere_in_water_um2_per_um3": {"400 to 700 nm": 18, "700 to 1350 nm": 6.6}, "mean_interband_ε2_from_800_to_2500_nm": 23}, "structure": {"cell": {"a": 3.633, "c": 10.104}, "sites": [["Ce", "2a", 0, 0, 0], ["Ni", "4d", 0, 0.5, 0.25], ["B", "4e", 0, 0, 0.3518], ["C", "2b", 0, 0, 0.5]], "relaxed_in": "r²SCAN", "starting_structure": "a calculated one from the Materials Project"}, "ground_state": {"method": "r²SCAN", "program": "dft", "energy_above_hull_meV_per_atom": 0, "magnetic_order": "ferromagnetic"}, "notes_on_the_results": {"notes": ["The DFT code chose how many empty bands to sum for the spectrum, and its ε₁ includes the higher ones' part at each photon energy. The spectrum's run starts from the saved density of an earlier SCF, which was checked to have the ground state's energy and moments. That SCF may have taken several tries, with other starts or solvers. Those count in the run's time, but not in its input, iterations or warnings.", "The free electrons' plasma energy is 4.23 eV (4.3 across c and 4.0 along c). The mean ε₁ first rises through zero at 1.21 eV, but with an ε₂ of 19 that is too damped to count as a plasmon. The lowest zero that is sharp, or has little loss, is the plasmon at 14.62 eV.", "Up to 8 eV, the mean ε₂ of the transitions between bands has a local peak of 23 at 2.0 eV. It is already over 1 at 0.3 eV, the lowest energy that is looked at, so no onset is given. A clear window, in which it stays under 1 just above the plasmon, is looked for only where the plasmon lies under 5 eV.", "At 633 nm, depending on the polarisation, it reflects 50% across c and 57% along c, a contrast of 7 points.", "The absorption of a small sphere of it in water has no strong, clear peak between 0.5 and 5 eV, but rises to 57 μm² per μm³ by 5 eV. The sphere's plasmon needs ε₁ near −3.5 and a small ε₂.", "From 3.33 eV to 5.30 eV, ε₁ is negative for one polarisation and positive for another, and that is the widest of several such stretches. But to count as hyperbolic it has to be larger in size than ε₂ in both, and no such range is 0.05 eV wide. Within that stretch it comes nearest at 4.36 eV, where ε is 2.7 + 7.0i across c and −3.2 + 6.1i along c.", "ε₁ only grazes zero at the plasmon of 14.62 eV, so a small change in ε₁ would remove that crossing. From 14.32 eV, where it turns negative, up to the plasmon, it stays within 0.04 of zero. At energies just above the plasmon it stays under 0.03, and it turns negative again at 14.81 eV. Its widest positive stretch after that is from 16.98 eV to 23.80 eV."]}, "run_times": {"this_property": ["r²SCAN single point with independent-particle optics (6 atoms, 1,600 k-points, k·p interpolation between the k-points, spin-polarised): 7.2 min on 16 vCPUs (Intel Xeon)."]}}